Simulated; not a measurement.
{"film": "amorphous Ga₂O₃", "defect": "one added H", "method": "Plane-wave PAW DFT in VASP 6.6.1, with the potentials In_d, Ga_d_GW, Zn, O and H, at 450 eV, in a periodic amorphous cell of about 72 metal atoms, made self-consistent at the one k-point (¼, ¼, ¼). Each run begins with a rough one in PBEsol, which in a charged cell gives a BRMIX warning, as it starts from neutral atoms. Every run is a single point at a structure that r²SCAN relaxed in our DFT code, in a cell that a learned potential had quenched. A defect's structure is a minimum from a search about one site. It needn't be the lowest there, nor its charge the stable one. The cell has one defect for about 100 O, and a uniform background cancels any charge. Its O are matched to the perfect film's by the least movement, which also names any vacant site, and a distance from the defect is from the nearest of that site and its H. r²SCAN and LAK are meta-GGAs, and HSE06 is a screened hybrid. A quadrupole coupling, as NMR sees it, is C_Q = eQV_zz/h, where V_zz is the largest principal value in size of the electric field gradient at the nucleus, with the atoms at rest and no spin. η is that tensor's asymmetry, from 0 to 1, and near 1 the sign of C_Q means little. Q is 2.85783 for ²H, −25.58 for ¹⁷O, 772 for ¹¹⁵In, 107 for ⁷¹Ga and 122 for ⁶⁷Zn, in mb (Pyykkö, Mol. Phys. 116, 1328, 2018), the last good to 8%. The cores are frozen, so their polarisation is left out. The atoms described are any H, any hydroxyl's O, the nearest metal to any H on metal and, where electrons are trapped, the nearby metal or pair of metals whose spheres gain most s electrons in r²SCAN. Beside an H, those must also match the metals that hold the electrons in our DFT code. If that leaves no O or no metal, the most changed one is added, which is that within 4 Å whose 1s level the defect moves most, up or down. In, Ga and Zn count as bonded to O within 2.65, 2.35 and 2.5 Å, and to H within 2.45, 2.2 and 2.25, and H to O within 1.3.", "film's_making": "The film is modelled by 8 cubic, periodic and stoichiometric cells of 180 atoms, with no surface and no hydrogen of their own. A learned potential cooled each from a melt, at 10 K/ps from 1,900 to 700 K, at no pressure. r²SCAN relaxed the cells to zero pressure, though a cube keeps a shear stress of about 1 GPa, and aged them: it put a vacancy (neutral, and +2) or a proton at each O, or a hydride beside each metal atom, relaxed, undid that and relaxed again, and kept any form that was over 0.04 eV lower with no O–O or metal–metal bond. A wider search can still find lower ones. A sputtered or ALD film isn't made so, and its structure may differ.", "known_errors": "Against PySCF's r²SCAN with all electrons in 11 small molecules, the gradients at In, Ga and Zn were on average 10 to 12% too small with the usual potentials, and 2 to 4% with semicore ones, which free the next s and p shells. With either they were about 4% too small at O, and 3% too large at H. In four cells of amorphous InGaZnO₄, semicore potentials raised In's by 10%, Ga's by 9% and Zn's by 4%. No value here is corrected for that. In five defects' cells with the usual potentials, a cutoff of 600 eV or four k-points moved an element's in r²SCAN by under 1% on average. No larger cell was tried, and no second code has repeated a film.", "lab_check": "Against seven measured couplings of Zn, Ga and O in crystalline oxides and hydroxides, r²SCAN's median miss was 20%, which misses our bar of 15%, LAK's 20% and HSE06's 18%. r²SCAN's were 20 to 26% too small at three Ga, 43% at the one Zn, and up to 17% too large at three O. With semicore potentials, which we tried afterwards, its median miss was 18%. We found none at In or H, or in a film.", "series": "Quadrupole couplings: added H atoms in amorphous Ga₂O₃", "cell": {"name": "cell 8, site 83", "atoms_with_no_defect": "Ga72 O108", "side_Å": 12.96, "film's_density_g/cm³": 5.26}, "charge": "+1", "hydrogen_is": "a hydroxyl", "atoms_within_4_Å_of_the_defect_or_described_below,_by_their_numbers_in_this_cell,_xyz_in_Å": "H 180: 0.00 0.00 0.00; O 125: 0.22 0.86 0.47; O 94: -0.56 -1.09 -0.94; Ga 4: 0.13 0.42 2.25; O 102: 0.21 0.94 -2.18; Ga 24: -1.60 0.66 -1.64; Ga 12: 1.06 1.96 -0.89; Ga 67: 0.88 -0.93 -2.16; O 157: -1.39 -0.64 2.31; O 145: -2.69 0.98 -0.10; O 174: 2.51 -0.43 -1.31; Ga 19: -1.16 -2.63 -0.19; Ga 35: -2.94 -0.30 1.16; O 83: 2.15 -2.16 1.11; O 101: 1.81 0.01 2.89; O 123: 2.73 2.13 -0.11; O 100: -2.89 -1.95 0.21; O 147: -0.52 -3.17 1.49; Ga 55: 2.93 -2.08 -0.55; O 143: 1.65 -2.77 -1.76; O 99: 0.31 2.09 3.02; O 109: 0.26 3.54 -1.13; O 113: -2.62 -0.41 -2.81; O 132: -2.31 2.36 -2.18", "nuclei": [{"nucleus": "²H of atom 180", "is": "a hydroxyl's H", "neighbours_(and_how_many_O_each_metal_has)": "nearest O at 1.006 and 1.54 Å; its O has Ga at 1.83 Å (4 O), Ga at 1.94 Å (4 O)", "C_Q_MHz": {"r²SCAN": 0.169, "LAK": 0.165, "HSE06": 0.169}, "η": {"r²SCAN": 0.19, "LAK": 0.2, "HSE06": 0.19}}, {"nucleus": "¹⁷O of atom 125", "is": "a hydroxyl's O", "neighbours_(and_how_many_O_each_metal_has)": "Ga at 1.83 Å (4 O), Ga at 1.94 Å (4 O); H at 1.006 Å", "from_the_defect_Å": 1.01, "in_the_perfect_film": "Ga at 1.80 Å (4 O), Ga at 1.87 Å (4 O), Ga at 2.13 Å (6 O)", "moved_from_there_Å": 0.64, "in_the_perfect_film_in_r²SCAN": {"C_Q_MHz": 5.17, "η": 0.93}, "C_Q_MHz": {"r²SCAN": 6.45, "LAK": 6.26, "HSE06": 6.6}, "η": {"r²SCAN": 0.21, "LAK": 0.33, "HSE06": 0.18}}, {"nucleus": "⁷¹Ga of atom 12", "is": "the most changed metal within 4 Å", "neighbours": "O at 1.80, 1.84, 1.85 and 1.94 Å; nearest metal Ga at 2.96 Å", "from_the_defect_Å": 2.4, "in_the_perfect_film": "O at 1.81, 1.86, 1.86 and 1.87 Å; nearest metal Ga at 2.83 Å", "moved_from_there_Å": 0.11, "in_the_perfect_film_in_r²SCAN": {"C_Q_MHz": 15.7, "η": 0.37}, "C_Q_MHz": {"r²SCAN": 29.8, "LAK": 29.9, "HSE06": 30.9}, "η": {"r²SCAN": 0.37, "LAK": 0.38, "HSE06": 0.38}}], "other_atoms_within_4_Å": {"columns": "the atom (and its neighbours), its distance from the defect in Å, C_Q in MHz in the perfect film in r²SCAN, the same here in r²SCAN, LAK and HSE06, and η here in r²SCAN", "rows": ["O 94 (Ga3) 1.54 4.98 3.31 3.02 3.51 0.81", "Ga 4 (4 O) 2.29 18.4 -12.5 -12.5 -13.2 0.66", "O 102 (Ga3) 2.38 4.19 4.81 4.55 4.89 0.59", "Ga 24 (5 O, was 6 O) 2.38 15.4 -11.6 -11.7 -12.1 0.62", "Ga 67 (5 O) 2.51 9.2 -12.5 -12.6 -13.0 0.58", "O 157 (Ga3) 2.77 5.85 5.89 5.60 6.03 0.50", "O 145 (Ga3) 2.86 5.22 5.33 4.89 5.58 0.41", "O 174 (Ga3) 2.86 5.13 5.19 4.84 5.39 0.24", "Ga 19 (4 O) 2.88 19.3 18.4 18.3 18.9 0.66", "Ga 35 (4 O) 3.18 24.3 24.8 25.0 25.6 0.30", "O 83 (Ga3) 3.25 4.74 4.73 4.44 4.90 0.23", "O 101 (Ga3) 3.41 5.86 5.94 5.49 6.15 0.56", "O 123 (Ga3) 3.46 6.72 6.92 6.57 7.07 0.15", "O 100 (Ga3) 3.50 6.07 6.28 5.96 6.43 0.27", "O 147 (Ga3) 3.54 6.38 6.45 6.04 6.64 0.14", "Ga 55 (4 O) 3.63 20.1 20.8 20.9 21.3 0.84", "O 143 (Ga3) 3.68 4.92 5.20 4.90 5.36 0.61", "O 99 (Ga3) 3.69 5.69 5.73 5.30 5.95 0.60", "O 109 (Ga3) 3.73 5.16 5.11 4.63 5.33 0.52", "O 113 (Ga3) 3.86 6.17 5.33 5.03 5.48 0.55", "O 132 (Ga4, was Ga3) 3.95 3.24 1.89 1.83 1.95 0.49"]}, "run_times": ["r²SCAN ground state, with core levels and field gradients, in VASP, 2 runs (180 to 181 atoms): 559 to 736 s each on 16 vCPUs (AMD EPYC, Intel Xeon).", "LAK ground state, with core levels and field gradients, in VASP (181 atoms): 622 s on 16 vCPUs (Intel Xeon).", "HSE06 ground state, with core levels and field gradients, in VASP (181 atoms): 2,644 s on 16 vCPUs (AMD EPYC)."]}